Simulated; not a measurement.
{"formula": "TlSrO2Br", "space_group": "P2_1/m", "property": "orbital make-up of the electronic states", "method": {"name": "r²SCAN+rVV10, with Löwdin's projections of the states", "program": "our DFT code", "known_error": "In our tests on 61 crystals, our DFT code and VASP agreed within 0.05 eV on a centre and 1 point on a share nine times in ten, but another choice of orbitals often changes a share by 10 to 60% of itself, and typically moves a centre by 0.1 eV, or by 0.3 for an early metal's d and 0.7 for a metal's p."}, "notes": ["Our DFT code projects the states on free atoms' orbitals, made orthogonal by Löwdin's method, and our own script averages over energy, so counts and shares are approximate.", "A shell's centre is the mean energy of the middle 80% of its filled states, over all its element's atoms, and its marks are the means around their 10% and 90% points. Its count includes its share of the bonds, so a formally empty shell has one too.", "What a shell has below the lowest energy that is counted, as in the 2s bands of N, O and F, is left out, so its count can be short.", "Energies are from the valence-band top, and states are counted down to −12 eV, or −17 for Tl 6s. A shell may have gaps between its marks, so its centre is a mean and needn't be a level. Weight in a distant band can pull a mark far out, and the centre too.", "The shares of the highest filled and the lowest empty state are means over any states that are degenerate with them. Those within 0.3 eV can differ, since a flatter band nearby can outweigh that state.", "The rest of the states lies in shells that aren't named, such as most elements' outer s, or in no orbital, as between the atoms. At the lowest empty state it is so large that the named shells are a poor description. Most metals' empty p shells aren't projected on, so their neighbours' counts and shares take in part of that weight.", "The empty d shell of Sr is projected on for the shares, and not for the counts.", "The d shell of Sr is wide enough to take in part of the neighbours' states, so its weight in the filled states can be too high.", "These states are calculated without spin–orbit coupling, which would split Br 4p and Tl 6p.", "The remaining notes are on the crystal's structure and ground state.", "The gap in r²SCAN+rVV10 is typically 20 to 30% too narrow, by our tests."], "structure": {"cell": {"a": 6.817, "b": 4.354, "c": 8.191, "beta": 93.41}, "sites": [["Tl", "2e", 0.0565, 0.25, 0.1452], ["Sr", "2e", 0.2089, 0.25, 0.6097], ["Br", "2e", 0.4603, 0.25, 0.2826], ["O", "2e", 0.0826, 0.25, 0.8958], ["O", "2e", 0.966, 0.25, 0.377]], "relaxed_in": "r²SCAN+rVV10", "starting_structure": "a calculated one from the Alexandria database"}, "values": {"filled_shells": {"Tl 6s": {"electrons_per_atom": 0.9, "centre_eV": -4.87, "lower_mark_eV": -5.8, "upper_mark_eV": -3.7}, "Tl 6p": {"electrons_per_atom": 0.7, "centre_eV": -2.32, "lower_mark_eV": -3.9, "upper_mark_eV": -1.2}, "Br 4p": {"electrons_per_atom": 5.6, "centre_eV": -1.53, "lower_mark_eV": -2.5, "upper_mark_eV": -0.8}, "O 2p": {"electrons_per_atom": 5.0, "centre_eV": -1.43, "lower_mark_eV": -4.0, "upper_mark_eV": -0.3}}, "shares_within_0.3_eV_of_the_valence_band_top_percent": {"O 2p": 81, "Br 4p": 8, "Sr 4d": 2, "Tl 6s": 2, "Tl 6p": 1, "the rest": 7}, "shares_within_0.3_eV_of_the_conduction_band_bottom_percent": {"O 2p": 35, "Tl 6s": 23, "Br 4p": 3, "Tl 6p": 2, "Sr 4d": 1, "the rest": 36}, "shares_of_the_highest_filled_state_percent": {"O 2p": 79, "Br 4p": 10, "Tl 6s": 2, "Sr 4d": 2, "Tl 6p": 1, "the rest": 7}, "shares_of_the_lowest_empty_state_percent": {"O 2p": 33, "Tl 6s": 22, "Br 4p": 1, "Tl 6p": 1, "the rest": 43}}, "ground_state": {"method": "r²SCAN+rVV10", "program": "our DFT code", "energy_above_hull_meV_per_atom": 75, "magnetic_order": "none"}, "run_times": {"this_property": ["Our DFT code, r²SCAN+rVV10 single point with density of states, 2 runs (10 atoms, 72 k-points, 728-point k-mesh for the density of states): 30 to 44 s each on 16 vCPUs (Intel Xeon).", "Of these, the runs added for the analysis of the shells (methods run: r²SCAN+rVV10) used 8.0 vCPU-minutes.", "Of these, the runs added for the analysis of the band edges (methods run: r²SCAN+rVV10) used 12 vCPU-minutes.", "A calculation may also rest on runs that weren't added for it."]}}